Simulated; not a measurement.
{"fragment": "MoO2Br2", "formula": "MoO2Br2", "covered_by": "C2H5*, 4 in the cell, or 3.6 a nm²", "face": "Mo(110)", "about": "Part of a network of reactions for the thermal atomic layer deposition of Mo on itself. The slab was cut from the crystal at rev-vdW-DF2's lattice (a = 3.149 Å), and is 6.7 Å thick, with its lowest 50% of atoms held. In rev-vdW-DF2's tests of this slab with Cl, CO and an adatom, a finer k-mesh than the energies' moved an energy of adsorption by up to 0.03 eV (1.5%), a wider cell (where the site was the same) by 0.02 eV (0.8%), and more held layers by 0.02 eV (0.9%), where the percentages are of those energies' mean size. ", "method": "Plane-wave PAW DFT in our DFT code. rev-vdW-DF2 made the structures and vibrations, from starts that learned potentials proposed, and r²SCAN+rVV10, optB88-vdW and RPBE are single points on those structures. optB88-vdW is close kin to rev-vdW-DF2, so their agreement shows little. RPBE has no dispersion, so it binds large fragments too weakly, to the slab and to each other. A star marks what is adsorbed. Energies are electronic, with no zero-point energy unless they say so. PET-MAD ran with D3 dispersion. The slab is Mo64, with its lowest 32 atoms held, in a cell of 1.12 nm² by 25 Å, with a dipole correction. Its k-mesh is 2×2 shifted for structures and 3×3 for energies, which are extrapolated from a Gaussian smearing of 0.2 eV. Each energy had a search for lower electronic states. rev-vdW-DF2's also tested for a magnet, and the other methods have spin only where it found one. In a bond or a structure the slab's atoms are marked (s) and the layer's (l), and z is from the slab's highest atom under the layer alone. Atoms count as bonded within 1.22 times the sum of their covalent radii plus 0.1 Å, and hollows of different stacking aren't told apart. Wavenumbers are with the slab held still, so by the reduced mass the stretch of a bond to one of its atoms is too low, by up to about half where that atom is much the lighter. The layer is held still too, so the stretch of a heavy atom's bond to one of its light atoms can be several times too low. The layer's copies are spectators, and whatever the equation names is added to them. Every structure has that same count, which stay whole on the slab but are arranged anew, and its energy is taken against the layer alone, as its own search arranged it, which needn't be the lowest way. What is added can squeeze the spectators into the rest of a small cell, which can cost more than on a wide face at this coverage. Only a metal atom that is added, bare or in a complex, may bond to spectators, and not if one of its ligands is their like. Any other bond to one counts as another species, and so as another step. Whether such a layer would form, or last at a process's temperature, isn't tested here.", "the_layer_alone_in_rev-vdW-DF2": {"copies_by_their_bonds": {"C to 1 Mo; C to 3 Mo; H to 1 Mo (×3)": 4}}, "known_errors": ["Against 9 binding energies of H, O and small molecules on Ru, Rh and Ir, derived from measurements, the mean absolute error was 0.33 eV (29% of the mean size) in rev-vdW-DF2, 0.49 (43%) in r²SCAN+rVV10, 0.33 (29%) in optB88-vdW and 0.29 (25%) in RPBE. In rev-vdW-DF2, all of them were too strong. RPBE's error is mostly that of NH₃ and two alkanes, which it binds too weakly or not at all. In rev-vdW-DF2, 7 differences between them of over 0.2 eV (0.61 on average) were 25% off, and 100% had the right sign. So rev-vdW-DF2 missed our pass mark (0.2 eV and 25%, with differences under 50% off and 85% right in sign). Trends between faces are barely tested. No measured case had a halogen, a precursor or a large ligand, or was on Mo or a compound.", "In all 26 whole reactions that were checked against tabulated enthalpies (of metal halides, carbonyls and RuO₄), all four methods put the way from the gaseous precursor to the film too far uphill, by a mean 1.6 to 1.9 eV a molecule (47% to 57% of the mean size). Their spread doesn't show this error, and how it's shared among the steps is unknown.", "That check is of clean faces. Among spectators only two values were checked, water's binding among O on Ru and CO's barrier to burning among O on Rh (with 0.44 of a layer, against the measured 0.5), and the mean absolute error was 0.18 eV (20% of the mean size) in rev-vdW-DF2, 0.33 (37%) in r²SCAN+rVV10, 0.18 (21%) in optB88-vdW and 0.27 (30%) in RPBE. These are too few for a pass.", "A lower arrangement may exist. A fragment that is no step's reactant has seldom had such a start.", "Of 161 random states and tops on covered faces, a search twice as long from another seed found one lower by over 0.1 eV for 29 (18%), by 1.12 eV at most, and only a higher one for 25. It found one for 1 of the 2 that had none.", "In 14 random cases with no spin in the narrower cells, VASP's r²SCAN+rVV10 gave the saddles' heights over their two ends within 0.008 eV of this program's on average (1.0% of their mean size), and 0.04 eV at worst."], "search": "The learned potential PET-MAD relaxed 56 starts, and then 32 changes to the lowest. The starts brought the free molecule down onto the layer or into a hole in it, or took its poses from the clean face, so a lower form may lie behind a barrier. Some were set aside, as it broke up (5 starts). Another learned potential relaxed the lowest again. DFT relaxed 6 of the proposed structures. The given state is from one that was taken from the path of a step.", "reaction": "MoO2Br2(g) → MoO2Br2*", "its_energy_eV": {"covered": {"rev-vdW-DF2": -4.77, "r²SCAN+rVV10": -5.36, "optB88-vdW": -4.89, "RPBE": -2.43, "range": "2.93 eV, 67% of their mean size (0.59 eV without RPBE)", "signs": "agree"}, "clean": {"rev-vdW-DF2": -5.44, "r²SCAN+rVV10": -6.05, "optB88-vdW": -5.37, "RPBE": -3.3}}, "rise_from_the_clean_face_eV": {"rev-vdW-DF2": 0.67, "r²SCAN+rVV10": 0.68, "optB88-vdW": 0.48, "RPBE": 0.87, "range": "0.39 eV, 58% of their mean size (0.20 eV without RPBE)", "signs": "agree"}, "entrance": "PET-MAD pressed the molecule through the layer onto the slab and lifted it off in several ways, and DFT relaxed only the highest point of the lowest one or two, with the height of its centre held and springs that keep its bonds from stretching far, which can raise it. A point whose layer then moved by over 0.8 Å is passed over, so the easiest way in may be lower. It lay 5.0 Å from the slab, and at -0.52 eV against the free molecule in rev-vdW-DF2. So no clear barrier over the gas was seen, but the potential may hide one further in.", "in_rev-vdW-DF2": {"bonded": "Mo to 4 Mo; Br to 1 Mo; O to 2 Mo; O to 3 Mo", "bonded_on_the_clean_face": "Mo to 4 Mo; Br to 3 Mo; Br to 2 Mo; O to 2 Mo; O to 3 Mo", "bonds_to_the_slab_Å": {"Mo1–Mo(s)": [2.35, 2.7, 3.13, 3.32], "Br3–Mo(s)": [2.71], "O4–Mo(s)": [2.08, 2.11], "O5–Mo(s)": [2.13, 2.15, 2.17]}, "own_bonds_Å": {"Mo1–Br2": 2.52, "Mo1–Br3": 2.67, "Mo1–O4": 1.97, "Mo1–O5": 2.2}, "bader_charge_e": -2.21, "bader_charges_e": {"Mo1": 1.1, "Br2": -0.56, "Br3": -0.54, "O4": -1.07, "O5": -1.12}, "work_function_eV": {"the_layer_alone": 3.19, "with_it": 4.17}, "wavenumbers_cm-1": "49 61 69 82 113 116 170 185 253 295 311 374 401 418 543", "to_the_nearest_spectators_Å": ["O4–H(l) 2.22", "Br2–H(l) 2.72", "Br3–H(l) 2.80"], "structure_Å": "Mo1 0.00 0.00 1.92; Br2 -1.04 -1.32 3.80; Br3 2.42 -0.83 2.67; O4 0.72 1.80 1.58; O5 -1.95 0.80 1.30; Mo(s) -2.31 -0.91 0.02; Mo(s) 0.34 -1.04 -0.16; Mo(s) -0.57 1.75 -0.05; Mo(s) 2.12 1.69 0.01; Mo(s) 3.07 -0.99 0.05; Mo(s) -3.29 1.70 -0.09; H(l) 0.67 3.48 3.03; H(l) -3.11 -1.25 2.04; H(l) 4.50 0.99 3.14"}, "doubts": ["Some of these results are doubtful; see the notes after them."], "notes_on_the_results": {"doubts": ["On PET-MAD 97 of 112 starts of MoO2Br2* on the clean face broke up, so it may split as it lands. Its state is only the lowest that stayed whole."]}, "run_times": ["a search for a fragment's layers with the learned potential PET-MAD (141 atoms): 2,968 s on 16 vCPUs (AMD EPYC).", "anneals by molecular dynamics, and relaxations with a learned potential, and not DFT (92 atoms): 131 s on one shared H100.", "relaxations with a learned potential, and not DFT, 2 runs (92 to 97 atoms): 2 s each on one shared H100.", "rev-vdW-DF2 relaxation of a slab in our DFT code, 11 runs (92 to 97 atoms): 65 to 475 s each on 16 vCPUs (AMD EPYC, Intel Xeon).", "rev-vdW-DF2 single point on a slab in our DFT code, with a search for lower electronic states, 6 runs (92 to 97 atoms): 41 to 1,225 s each on 16 vCPUs (AMD EPYC, Intel Xeon).", "a search for a fragment's poses with the learned potential PET-MAD (69 atoms): 492 s on 16 vCPUs (AMD EPYC).", "a search for a fragment's poses among spectators with the learned potential PET-MAD (97 atoms): 1,294 s on 16 vCPUs (Intel Xeon).", "r²SCAN+rVV10 single point on a slab in our DFT code, with a search for lower electronic states, 4 runs (92 to 97 atoms): 171 to 746 s each on 16 vCPUs (AMD EPYC, Intel Xeon).", "optB88-vdW single point on a slab in our DFT code, with a search for lower electronic states, 4 runs (92 to 97 atoms): 61 to 417 s each on 16 vCPUs (AMD EPYC, Intel Xeon).", "RPBE single point on a slab in our DFT code, with a search for lower electronic states, 4 runs (92 to 97 atoms): 38 to 487 s each on 16 vCPUs (AMD EPYC).", "rev-vdW-DF2 force constants of an adsorbate by finite differences in our DFT code (97 atoms): 570 s on 16 vCPUs (AMD EPYC).", "rev-vdW-DF2 relaxation with a molecule's height held in our DFT code, with the learned potential PET-MAD choosing the steps, 2 runs (97 atoms): 298 to 352 s each on 16 vCPUs (AMD EPYC, Intel Xeon)."]}